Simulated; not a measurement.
{"formula": "CaLaPtAu", "space_group": "F-43m", "property": "optical response and colour of a metal", "method": {"name": "r²SCAN", "program": "dft", "known_error": "In our tests on 21 metals, its reflectance near 633 nm missed the measured one by 4 percentage points in the median, but by 19 to 28 in copper, TiN and AuAl₂, and in an earlier test by 38 in VN."}, "notes": ["The spectrum is that of independent particles, without local fields or spin–orbit coupling. The free electrons' damping isn't calculated, but taken as 0.1 eV. The transitions between bands are smeared by 0.1 eV, and their lifetimes, which would smooth peaks and dips, are left out.", "A reflectance is a flat surface's at normal incidence, and the colour is that of its mirror reflection in daylight. They and ε are means over polarisations. The film is free-standing and has that mean ε, and the sunlight is AM1.5G. The sphere is far smaller than the wavelength, and a value for a range is a mean over photon energy. The dip is the lowest clear local minimum from 390 to 750 nm, and its place is only rough.", "r²SCAN puts the filled d bands of Au too high, so any transitions from them begin too low, in a true metal by some tenths of an eV. r²SCAN misplaces the f levels of La, so the transitions from or to them are unreliable.", "The lowest plasmon is taken as the first energy at which ε₁ rises through zero with an ε₂ under 2, or under 5 if that zero is sharp. The strongest peak of energy loss can lie far higher. Over 8 eV ε₁ often grazes zero, so the plasmon can be many eV wide, and another zero could have counted. Its energy hasn't been tested against measurement."], "values": {"unscreened_plasma_energy_of_free_electrons_eV": 5.18, "lowest_plasmon_eV": 10.75, "interband_onset_eV": null, "reflectance_percent": {"450 nm": 38, "550 nm": 45, "633 nm": 43, "650 nm": 43}, "permittivity_at_633_nm": {"ε1": 0.53, "ε2": 11}, "dip_in_reflectance": {"wavelength_nm": 730, "reflectance_percent": 39}, "interband_ε2": {"0.5 eV": 83, "0.75 eV": 21, "1 eV": 9.1, "1.25 eV": 6.8, "1.5 eV": 6.4, "2 eV": 11, "3 eV": 9.1, "5 eV": 9.1}, "colour_CIELAB": {"L*": 72, "a*": -4, "b*": 6, "C*": 7}, "sunlight_absorbed_by_an_opaque_piece_percent": 43, "daylight_through_a_10_nm_film_percent": 37, "absorption_of_a_small_sphere_in_water_um2_per_um3": {"400 to 700 nm": 22, "700 to 1350 nm": 11}, "mean_interband_ε2_from_800_to_2500_nm": 18}, "structure": {"cell": {"a": 7.259}, "sites": [["Ca", "4a", 0, 0, 0], ["La", "4b", 0.5, 0.5, 0.5], ["Pt", "4c", 0.25, 0.25, 0.25], ["Au", "4d", 0.75, 0.75, 0.75]], "relaxed_in": "r²SCAN", "starting_structure": "a calculated one from the Alexandria database"}, "ground_state": {"method": "r²SCAN", "program": "dft", "energy_above_hull_meV_per_atom": 91, "magnetic_order": "none"}, "notes_on_the_results": {"notes": ["The mean ε₁ first rises through zero at 1.67 eV, but with an ε₂ of 8.3 that is too damped to count as a plasmon. The lowest zero that is sharp, or has little loss, is the plasmon at 10.75 eV.", "Up to 8 eV, the mean ε₂ of the transitions between bands has local peaks of 101 at 0.4 eV, 12 at 2.2 eV and 9.5 at 5.1 eV. It is already over 1 at 0.3 eV, the lowest energy that is looked at, so no onset is given. A clear window, in which it stays under 1 just above the plasmon, is looked for only where the plasmon lies under 5 eV.", "Between 0.5 and 5 eV, a small sphere of it in water absorbs with its most prominent peak at 3.92 eV, where its cross-section for each volume is 46 μm² per μm³ and ε is 0.72 + 6.2i. The sphere's plasmon needs ε₁ near −3.5 and a small ε₂."]}, "run_times": {"this_property": ["r²SCAN single point with independent-particle optics (4 atoms, 9×9×9 k-mesh, 81 bands, k·p interpolation between the k-points): 45 s on 4 vCPUs (Intel Xeon)."]}}